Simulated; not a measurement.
{"title": "F moving from its neighbour to (*Ge)₂(*SiF)GeF, on bare Si₀.₅Ge₀.₅(100), with buckled dimers (p(2×2)) (after 1 F₂)", "sort": "transfer of an end group", "process": "chemical etching, by neutral molecules or atoms in a vacuum, with no ions, light or solvent", "equation": "(*Ge)₂(*SiF)GeF → (*Ge)₂GeF₂ + *Si, but with Ge52–Si49 still bonded, at 2.5 Å", "notation": "A star marks an atom that is bound to the rest of the solid, a dot a dangling bond, and (g) one molecule or atom in the gas.", "surface": "bare Si₀.₅Ge₀.₅(100), with buckled dimers (p(2×2)). The surface had already been through *Ge + *Si + F₂(g) → *Ge–F + *Si–F. Each earlier step gave the lowest such product that a search found, whatever its barrier.", "series": [{"series": "A surface atom takes a neighbour's end group (the earlier steps: 1 × F₂; the group that moves: F)", "what_changes": "the surface and its site", "here": "bare Si₀.₅Ge₀.₅(100), with buckled dimers (p(2×2)); Ge"}, {"series": "A surface atom takes a neighbour's end group (the surface: bare Si₀.₅Ge₀.₅(100), with buckled dimers (p(2×2)); the earlier steps: 1 × X₂; the group that moves: X; the atom: Ge)", "what_changes": "the halogen X", "here": "F"}], "method": {"slab": "The slab was cut from the bulk crystal, with 7 atomic layers and an H-capped back. The lowest 2 layers and their H are held. For this record DFT relaxed all but the 32 held atoms of the slab's 74 (Ge₂₈Si₂₈H₁₆F₂), in a periodic cell of 11.07 by 11.07 Å at 90° (1.22 nm²) that is 22.5 Å high. The cell's sides and the held atoms' places were set beforehand, with our DFT code, another plane-wave PAW code.", "dft": "Plane-wave PAW DFT in VASP 6.6.1, with a cutoff of 500 eV, a 2×2 mesh of k-points shifted from Γ by 0.5 and 0.5 of a step, Gaussian smearing of 0.01 eV and a dipole correction. The PAW datasets are VASP's F_GW_new, Ge_GW, Ge_d, H_GW and Si, whose projectors are applied in real space on slabs. Of an element's two, the one with the d shell as valence is for its atoms in the bonds that the search named, those that leave, those bound to N, O or F before the step, and a gas's. Structures were converged on r²SCAN+rVV10's own forces, to 0.03 eV/Å unless a doubt says otherwise, by our optimiser, in which a learned potential only chooses the next point. Each energy is then a single point from a fresh start, with its total moment held at a whole number. Where a closed shell on a slab had orbitals that polarise easily, or a narrow gap, a start with opposed moments was tried too, and a triplet if that won, if the gap was narrow or, in r²SCAN+rVV10, if one atom had filled and empty levels close together. A molecule with a small gap was tried at other total moments. Other methods began from r²SCAN+rVV10's moments, and on a slab kept an open shell's total. The lowest state is given, and that search can miss a lower one. The values in HSE06-D3(BJ), rev-vdW-DF2 and RPBE are such single points on r²SCAN+rVV10's structures, and not those methods' own minima or saddles. RPBE has no dispersion term, so can put a state that dispersion binds, as it does a large adsorbed molecule, far too high. Short launches in RPBE start each run, seed its spins, and print the charges of r²SCAN+rVV10's orbitals, which they then hold still. Their energies and forces, of which VASP can warn, aren't used. HSE06's exact exchange is on VASP's coarser grid (PRECFOCK = Fast), which by an estimate puts about 1% of such cases off by 0.02 to 0.05 eV, or over 10% of a small value.", "search": "Paths were searched with the potential PET-MAD (PET-MAD-S 1.6, learned from r²SCAN without spin), with D3(BJ) added. From 2 choices of reacting atoms it relaxed 99 poses with the bonds half made, tried to climb from 6 of them to saddles, and drove the bonds from 10 other starts, and found 16 paths, repeats included. The choices were of these sorts: from the bonded neighbour; from the neighbour, from which it parts. 4 of the lowest paths were then tried in DFT. The record gives the lowest, preferring those without side reactions. Each saddle has a negative curvature in DFT, and was followed down on both sides. A lower path, or another reaction altogether, may exist. Beside those counts, a second search from 25 new starts, with another learned potential, offered DFT two further paths. The path that is given came from it. The lowest product was also sought by a second search, from new starts.", "zero_point_terms": "They are harmonic, from the vibrations of 8 atoms at and around the reacting bonds, with all the others held. DFT's are from central differences of 0.03 Å, which soften the turning of an X–H, so that a free H₂'s or HF's reads up to about 200i cm⁻¹. "}, "known_errors": ["Against seven measured activation energies of eliminations from silanes, halodisilanes and germanes in the gas, r²SCAN+rVV10 with zero-point terms was off by 0.18 eV on average (8%), and missed our mark on the changes between like reactions (0.28 eV off, or about 100% of their mean size). On those molecules ωB97M-V (7%) and CCSD(T) (5%) met our marks. Taking SiF₂, SiCl₂, GeCl₂ or GeBr₂ out of a whole dimer on a perfect (100) terrace needed about twice the energy that their measured desorption temperatures imply (2.1 eV or 93% more, for an assumed prefactor of 10¹⁴ per second), which missed our mark, so a real face probably loses them by another route. These checks, and any counts of repeated searches, are from calculations in our DFT code, another code. The quickest 26 of 28 steps that were searched afresh in both codes had the same sort of outcome, though in one a search found only a part of the path. Their r²SCAN+rVV10 barriers and other energies differed by a mean 0.018 eV (under 2%), and by at most 0.05 eV but for two reaction energies (0.13 and 0.28 eV), whose searches probably found different products. The other 2 weren't compared.", "In a random 44 steps with a whole barrier, a harder search from another seed moved that by a mean 0.04 eV (3%), and lowered no highest saddle by over 0.05 eV, but in two it found only a barrier 0.3 or 0.5 eV (5 or 48%) higher. Of eight with a partial or stray path, it lowered one by 1.05 eV (75% of those barriers' mean). Of 11 with no barrier, it gave a saddle in one. ", "Energies are electronic ones, extrapolated to no smearing, with no zero-point, thermal or entropy terms and no spin–orbit coupling. They hold for this slab and coverage, and the slab's size wasn't varied for this case.", "A surface that earlier steps prepared may not be in its lowest form. "], "doubts": ["The alloy is one random arrangement, with each layer half Ge and every dimer Si–Ge, whereas Ge gathers at a real face."], "reacting_bonds": {"mechanism_searched": "The reacting Ge atom takes F from the Si atom to which it's bonded. The bond between the two is free to part or stay.", "site_and_mechanism": "from the bonded neighbour", "bonds_to_form": ["Ge52–F74"], "bonds_to_break": ["Si49–F74"], "bonds_free_to_break_or_stay": ["Ge52–Si49"]}, "outcome": "One saddle was found on the path.", "values": [{"quantity": "barrier", "definition": "The energy of the saddle less that of the surface before the step.", "eV": {"r²SCAN+rVV10": 2.45, "HSE06-D3(BJ)": 2.52, "rev-vdW-DF2": 2.19, "RPBE": 2.33}, "agreement": "The slab's 3 methods with dispersion span 0.33 eV, or 13% of r²SCAN+rVV10's value.", "zero_point_term_to_add_eV": {"r²SCAN+rVV10": -0.04}}, {"quantity": "reverse barrier", "definition": "The energy of the saddle less that of the path's end.", "eV": {"r²SCAN+rVV10": 0.06, "HSE06-D3(BJ)": 0.08, "rev-vdW-DF2": 0.06, "RPBE": 0.06}, "agreement": "The slab's 3 methods with dispersion span 0.02 eV.", "zero_point_term_to_add_eV": {"r²SCAN+rVV10": -0.01}}, {"quantity": "reaction energy", "definition": "The energy of the path's end less that of the surface before the step. It's negative where the step releases energy. The product is the minimum in which this path ends, and may not be the lowest.", "eV": {"r²SCAN+rVV10": 2.39, "HSE06-D3(BJ)": 2.44, "rev-vdW-DF2": 2.13, "RPBE": 2.27}, "agreement": "The slab's 3 methods with dispersion agree on the sign, and span 0.31 eV, or 13% of r²SCAN+rVV10's value. RPBE, without dispersion, has the same sign as r²SCAN+rVV10.", "zero_point_term_to_add_eV": {"r²SCAN+rVV10": -0.03}}, {"quantity": "reaction energy to the lowest product found", "definition": "The same equation's energy, to the lowest product of a separate search over sites and conformers, which a learned potential proposed and DFT relaxed. No path to that product was calculated. This case's series take this value. Its route or site: from the bonded neighbour. In it Si49 is bonded to Si42, Ge41 and Ge52; Ge52 is bonded to F74, F73, Ge44, Ge45 and Si49; F74 is bonded to Ge52.", "eV": {"r²SCAN+rVV10": 2.33, "HSE06-D3(BJ)": 2.32, "rev-vdW-DF2": 2.11, "RPBE": 2.26}, "agreement": "The slab's 3 methods with dispersion agree on the sign, and span 0.22 eV, or 9% of r²SCAN+rVV10's value. RPBE, without dispersion, has the same sign as r²SCAN+rVV10."}], "rate_constants": {"about": "log₁₀ of rates in s⁻¹ over one saddle at one site, by harmonic transition-state theory. Each takes its method's energies, and r²SCAN+rVV10's quantum vibrations of the atoms that the zero-point terms cover, with those under 50 cm⁻¹ raised to that. The spread is that of the methods with dispersion. It isn't the whole error, since tunnelling, other paths, anharmonic motion and the other atoms' entropy are left out. None is given where a barrier is too low for the theory, or from a molecule that the method binds by under 3kT. They haven't been checked against measurements, and aren't rates of growth or etching.", "tables": [{"of": "From the surface before the step over the saddle.", "rates": [{"celsius": 25, "log10_per_second": {"r²SCAN+rVV10": -27.9, "HSE06-D3(BJ)": -29.1, "rev-vdW-DF2": -23.5, "RPBE": -25.8}, "spread_in_decades": 5.6}, {"celsius": 250, "log10_per_second": {"r²SCAN+rVV10": -10.2, "HSE06-D3(BJ)": -10.9, "rev-vdW-DF2": -7.7, "RPBE": -9.0}, "spread_in_decades": 3.2}, {"celsius": 600, "log10_per_second": {"r²SCAN+rVV10": -0.8, "HSE06-D3(BJ)": -1.2, "rev-vdW-DF2": 0.7, "RPBE": -0.1}, "spread_in_decades": 1.9}]}, {"of": "Backwards from the path's end over the saddle.", "rates": [{"celsius": 25, "log10_per_second": {"r²SCAN+rVV10": 11.6, "HSE06-D3(BJ)": 11.2, "rev-vdW-DF2": 11.6, "RPBE": 11.6}, "spread_in_decades": 0.4}, {"celsius": 250, "log10_per_second": {"r²SCAN+rVV10": 12.0, "HSE06-D3(BJ)": 11.8, "rev-vdW-DF2": 12.0, "RPBE": 12.0}, "spread_in_decades": 0.2}, {"celsius": 600, "log10_per_second": {"r²SCAN+rVV10": 12.2, "HSE06-D3(BJ)": 12.1, "rev-vdW-DF2": 12.2, "RPBE": 12.2}, "spread_in_decades": 0.1}]}]}, "states": {"about": "All of these are r²SCAN+rVV10's, unless a key names another method. An atom's number is its place in the cell, and a bonded neighbour is any atom within about 1.3 times the sum of the covalent radii, which at a saddle can be a mere contact. Energies count from the surface before the step, with any arriving gas far away. An imaginary wavenumber is from DFT's curvature along a direction that the optimiser's model gave, so its size is roughly a lower limit. A slab's gap and edges are those of the whole thin slab at its k-points, surface states and underside included, so they aren't the material's own. Those points omit Γ, so they can overstate even the slab's gap, and serve only to compare states. The dipole is the whole cell's, and is positive where its positive end is on top. Bader's charges are left out where their basins were doubtful, and on a slab with covalent bonds between like atoms, where their signs can mislead. Hirshfeld's are on another scale, and are usually several times smaller. ", "in_order": [{"state": "the surface before the step", "is": "a minimum", "energy_eV": 0.0, "lengths_Å": {"Ge52–F74": 3.34, "Si49–F74": 1.61, "Ge52–Si49": 2.47}, "bonded_neighbours_Å": {"Si49": "F74 1.61, Si42 2.36, Ge41 2.41, Ge52 2.47", "Ge52": "F73 1.76, Ge44 2.45, Ge45 2.46, Si49 2.47", "F74": "Si49 1.61"}, "hirshfeld_charges_e": {"Si49": 0.19, "Ge52": 0.19, "F74": -0.19}, "gap_eV": {"r²SCAN+rVV10": 0.67, "HSE06-D3(BJ)": 1.04}, "band_edges_from_the_vacuum_eV": {"r²SCAN+rVV10": {"highest_filled": -5.73, "lowest_empty": -5.07}, "HSE06-D3(BJ)": {"highest_filled": -5.9, "lowest_empty": -4.86}}, "dipole_e_Å": -0.51}, {"state": "the path's start", "is": "a minimum", "energy_eV": 0.0, "lengths_Å": {"Ge52–F74": 3.34, "Si49–F74": 1.61, "Ge52–Si49": 2.47}}, {"state": "the saddle", "is": "a saddle", "energy_eV": 2.45, "lengths_Å": {"Ge52–F74": 1.9, "Si49–F74": 2.47, "Ge52–Si49": 2.43}, "angles_deg": {"Si49–F74–Ge52": 66, "Si49–Ge52–F74": 68}, "bonded_neighbours_Å": {"Si49": "Si42 2.34, Ge41 2.36, Ge52 2.43", "Ge52": "F73 1.76, F74 1.90, Si49 2.43, Ge45 2.46, Ge44 2.55", "F74": "Ge52 1.90"}, "hirshfeld_charges_e": {"Si49": 0.13, "Ge52": 0.25, "F74": -0.26}, "gap_eV": {"r²SCAN+rVV10": 0.6, "HSE06-D3(BJ)": 0.96}, "dipole_e_Å": -0.55}, {"state": "the path's end", "is": "a minimum", "energy_eV": 2.39, "lengths_Å": {"Ge52–F74": 1.83, "Si49–F74": 2.97, "Ge52–Si49": 2.47}, "bonded_neighbours_Å": {"Si49": "Si42 2.33, Ge41 2.35, Ge52 2.47", "Ge52": "F73 1.76, F74 1.83, Si49 2.47, Ge45 2.47, Ge44 2.64", "F74": "Ge52 1.83"}, "hirshfeld_charges_e": {"Si49": 0.12, "Ge52": 0.27, "F74": -0.27}, "gap_eV": {"r²SCAN+rVV10": 0.49, "HSE06-D3(BJ)": 0.84}, "dipole_e_Å": -0.57}]}, "structures": {"about": "Positions in Å of the reacting groups and the atoms that hold them, with the vacuum along +z. The minima and saddles are r²SCAN+rVV10's. The slab is periodic in its plane, so two bonded atoms may be printed a cell apart.", "the path's start": "Ge41 4.13 4.00 14.02; Si42 7.02 6.91 13.88; Ge44 6.88 1.42 13.96; Ge45 9.68 4.25 13.83; Si49 5.97 5.16 15.07; Ge52 7.73 3.42 15.10; F73 8.22 3.02 16.74; F74 5.66 5.57 16.59", "the saddle": "Ge41 3.97 3.96 14.06; Si42 7.00 6.91 13.85; Ge44 6.93 1.42 14.03; Ge45 9.70 4.23 13.85; Si49 6.03 4.94 14.65; Ge52 7.84 3.45 15.28; F73 8.36 2.47 16.65; F74 7.73 4.94 16.44", "the path's end": "Ge41 3.97 3.96 14.04; Si42 6.99 6.90 13.87; Ge44 7.02 1.50 14.08; Ge45 9.72 4.24 13.83; Si49 5.99 4.97 14.69; Ge52 7.92 3.60 15.40; F73 8.16 2.47 16.73; F74 8.35 4.99 16.51"}, "run_times": ["search for the lowest product with the learned potential PET-MAD and D3(BJ), 2 runs (74 atoms): 140 to 209 s each on 16 vCPUs (AMD EPYC).", "r²SCAN+rVV10 relaxation in VASP, with the learned potential PET-MAD choosing the steps (72 atoms): 467 s on 16 vCPUs (AMD EPYC).", "r²SCAN+rVV10 single point in VASP, after a rough start in RPBE, 10 runs (72 to 74 atoms): 806 to 1,801 s each on 32 vCPUs (AMD EPYC, Intel Xeon).", "r²SCAN+rVV10 relaxation of a molecule in VASP, with the learned potential PET-MAD choosing the steps (2 atoms): 123 s on 8 vCPUs (AMD EPYC).", "r²SCAN+rVV10 single point of a molecule in VASP, after a rough start in RPBE (2 atoms): 95 s on 8 vCPUs (AMD EPYC).", "r²SCAN+rVV10 relaxation in VASP, with the learned potential PET-MAD choosing the steps, 6 runs (74 atoms): 277 to 1,044 s each on 32 vCPUs (AMD EPYC, Intel Xeon).", "relaxations with the learned potential PET-MAD and D3(BJ) (74 atoms): 81 s on 8 vCPUs (AMD EPYC).", "search for the step's paths with the learned potential PET-MAD and D3(BJ) (74 atoms): 531 s on 16 vCPUs (AMD EPYC).", "starts for a second search with the learned potential PET-MAD and D3(BJ) (74 atoms): 232 s on 8 vCPUs (AMD EPYC).", "searches for saddles and their ends with a learned potential, and not DFT (74 atoms): 30 s on one shared H100.", "single points on a second search's paths with the learned potential PET-MAD and D3(BJ) (74 atoms): 30 s on 4 vCPUs (AMD EPYC).", "r²SCAN+rVV10 search for saddles and their ends in VASP, with the learned potential PET-MAD choosing the steps (74 atoms): 3,910 s on 32 vCPUs (Intel Xeon).", "first guesses at the step's saddles with the learned potential PET-MAD and D3(BJ) (74 atoms): 195 s on 16 vCPUs (AMD EPYC).", "relaxations with a learned potential, and not DFT (74 atoms): 17 s on one shared H100.", "checks of the proposed structures with the learned potential PET-MAD and D3(BJ) (74 atoms): 13 s on 8 vCPUs (Intel Xeon).", "rev-vdW-DF2 single point in VASP, after a rough start in RPBE, 4 runs (74 atoms): 586 to 1,316 s each on 16 vCPUs (AMD EPYC, Intel Xeon).", "RPBE single point in VASP, after a rough start in RPBE, 4 runs (74 atoms): 390 to 567 s each on 16 vCPUs (AMD EPYC, Intel Xeon).", "HSE06-D3(BJ) single point in VASP, after a rough start in RPBE, 4 runs (74 atoms): 561 to 913 s each on 32 vCPUs (AMD EPYC, Intel Xeon).", "r²SCAN+rVV10 force constants by finite differences in VASP, 3 runs (74 atoms): 3,327 to 4,001 s each on 32 vCPUs (AMD EPYC, Intel Xeon)."]}